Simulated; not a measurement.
{"formula": "La8CoNiRh2", "space_group": "Cmmm", "property": "orbital make-up of the electronic states", "method": {"name": "r²SCAN, with Löwdin's projections of the states", "program": "our DFT code", "known_error": "In our tests on 61 crystals, our DFT code and VASP agreed within 0.05 eV on a centre and 1 point on a share nine times in ten, but another choice of orbitals often changes a share by 10 to 60% of itself, and typically moves a centre by 0.1 eV, or by 0.3 for an early metal's d and 0.7 for a metal's p."}, "notes": ["Our DFT code projects the states on free atoms' orbitals, made orthogonal by Löwdin's method, and our own script averages over energy, so counts and shares are approximate.", "A shell's centre is the mean energy of the middle 80% of its filled states, over all its element's atoms, and its marks are the means around their 10% and 90% points. Its count includes its share of the bonds, so a formally empty shell has one too.", "Energies are from the Fermi level, and states are counted down to −12 eV, or −17 for La 5d. A shell may have gaps between its marks, so its centre is a mean and needn't be a level. Weight in a distant band can pull a mark far out, and the centre too.", "Densities of states are of both spins, and are converged to about 5%, except beside narrow peaks and in dips. Those at the Fermi level are averaged over about 0.1 eV, so beside a steep edge they take in its tail.", "The rest of the states lies in shells that aren't named, such as most elements' outer s, or in no orbital, as between the atoms. Most metals' empty p shells aren't projected on, so their neighbours' counts and shares take in part of that weight.", "The d shell of La is wide enough to take in part of the neighbours' states, so its weight in the filled states and at the Fermi level can be too high.", "The f shell of La is empty in the free atom, so its count is mixed in from other states, and its weight in the filled states and at the Fermi level depends much on the projection.", "The remaining notes are on the crystal's structure and ground state.", "r²SCAN puts the magnetic metals Cr, Fe and Co too low in energy beside many of their compounds, so one that has been made can seem unstable, most of all where that element is among its competing phases."], "structure": {"cell": {"a": 9.486, "b": 9.805, "c": 8.366}, "sites": [["La", "4i", 0, 0.3069, 0], ["La", "4j", 0, 0.3094, 0.5], ["La", "8o", 0.1844, 0, 0.243], ["Co", "2a", 0, 0, 0], ["Ni", "2d", 0, 0, 0.5], ["Rh", "4l", 0, 0.5, 0.2506]], "relaxed_in": "r²SCAN", "starting_structure": "a calculated one from the Alexandria database"}, "values": {"filled_shells": {"La 5d": {"electrons_per_atom": 2.1, "centre_eV": -1.72, "lower_mark_eV": -3.2, "upper_mark_eV": -0.3}, "La 4f": {"electrons_per_atom": 0.2, "centre_eV": -1.88, "lower_mark_eV": -3.1, "upper_mark_eV": -0.2}, "Co 3d": {"electrons_per_atom": 7.9, "centre_eV": -1.79, "lower_mark_eV": -2.3, "upper_mark_eV": -1.4}, "Ni 3d": {"electrons_per_atom": 8.8, "centre_eV": -2.37, "lower_mark_eV": -2.8, "upper_mark_eV": -1.9}, "Rh 4d": {"electrons_per_atom": 8.3, "centre_eV": -2.98, "lower_mark_eV": -3.4, "upper_mark_eV": -2.3}}, "states_at_the_fermi_level_per_eV_per_atom": 0.82, "mean_states_per_eV_per_atom_in_ranges_from_the_fermi_level": {"−1.5 to 0 eV": 0.74, "−0.3 to 0 eV": 0.77, "0 to 0.3 eV": 1.02, "0 to 1.5 eV": 1.51}, "shares_at_the_fermi_level_percent": {"La 5d": 71, "La 4f": 7, "Rh 4d": 3, "Co 3d": 3, "Ni 3d": 2, "the rest": 15}, "states_at_the_fermi_level_per_eV_per_atom_of_its_element": {"La 5d": 0.88, "La 4f": 0.083, "Co 3d": 0.25, "Ni 3d": 0.16, "Rh 4d": 0.14}}, "ground_state": {"method": "r²SCAN", "program": "our DFT code", "energy_above_hull_meV_per_atom": 66, "magnetic_order": "none"}, "notes_on_the_results": {"notes": ["Within 1.5 eV of the Fermi level the density of states, per eV and atom and averaged over about 0.1 eV, is highest (2.00) at +0.65 eV. Within 1.5 eV of the Fermi level it is lowest (0.41) at −0.65 eV.", "The remaining notes are on the crystal's structure and ground state.", "The crystal's relaxation began in space group P2/m with 12 atoms in the primitive cell, and ended within 0.03 Å of the higher symmetry of space group Cmmm."]}, "run_times": {"this_property": ["Our DFT code, r²SCAN single point with density of states (12 atoms, 5×5×5 k-mesh, 800-point k-mesh for the density of states): 2.2 min on 16 vCPUs (Intel Xeon)."]}}